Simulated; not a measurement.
{"formula": "Ti2Ge3Si", "space_group": "C222_1", "property": "band gap", "method": {"name": "HSE06, without phonons or spin–orbit coupling", "program": "dft", "known_error": "In our tests HSE06 closed several narrow gaps, of up to 0.3 eV, and an optical one of 0.75 eV. A zero can also be false where the real crystal has a lower symmetry."}, "values": {"band_gap_eV": 0.0}, "structure": {"cell": {"a": 4.967, "b": 8.526, "c": 8.701}, "sites": [["Ti", "4a", 0.2468, 0, 0], ["Ti", "4b", 0, 0.2484, 0.25], ["Ge", "4b", 0, 0.5824, 0.25], ["Ge", "8c", 0.2443, 0.1661, 0.5032], ["Si", "4b", 0, 0.9156, 0.25]], "relaxed_in": "r²SCAN", "starting_structure": "an ordered model of a disordered alloy, made by putting other elements into a structure from the Materials Project or the Crystallography Open Database and relaxing it with the learned potential PET-OMat"}, "ground_state": {"method": "r²SCAN", "program": "dft", "energy_above_hull_meV_per_atom": 77, "band_gap_eV": 0.0, "magnetic_order": "none"}, "run_times": {"this_property": ["HSE06 single point with band energies (12 atoms, 108 k-points, bands at 8 k-points): 8.3 min on 16 vCPUs (Intel Xeon)."]}}